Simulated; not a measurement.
{"formula": "La6SbSe3S2", "space_group": "C2/m", "property": "Bader charges", "method": {"name": "r²SCAN+rVV10, with Bader's analysis of the density", "program": "our DFT code", "known_error": "In our tests on over 100 crystals, our DFT code's and VASP's mean charges of an element differed by 0.01 e in the median, and by about 0.3 e at most, in perchlorates, where our DFT code's match a calculation with all the electrons."}, "notes": ["A Bader charge is not an oxidation state: in a salt it's usually smaller, and in an alloy it also counts how the atoms share the space.", "Our own script averages the atoms' charges, and gives any maximum of the density on a bond between two like atoms of a non-metal or metalloid to those atoms.", "Electrons between the atoms, as in an electride, count as an atom's unless the density has a maximum there.", "The values leave out spin–orbit coupling."], "values": {"mean_charges_e": {"La": 1.55, "Sb": -1.67, "Se": -1.48, "S": -1.6}, "mean_basin_volumes_Å3": {"La": 23.5, "Sb": 39.7, "Se": 33.3, "S": 29.3}}, "structure": {"cell": {"a": 18.783, "b": 4.309, "c": 8.623, "beta": 103.5}, "sites": [["La", "4i", 0.1713, 0, 0.0976], ["La", "4i", 0.1707, 0, 0.5746], ["La", "4i", 0.494, 0, 0.7375], ["Sb", "2a", 0, 0, 0], ["Se", "2c", 0, 0, 0.5], ["Se", "4i", 0.3368, 0, 0.1688], ["S", "4i", 0.3315, 0, 0.6646]], "relaxed_in": "r²SCAN+rVV10", "starting_structure": "a calculated one from the Alexandria database"}, "ground_state": {"method": "r²SCAN+rVV10", "program": "our DFT code", "energy_above_hull_meV_per_atom": 31, "magnetic_order": "none"}, "run_times": {"this_property": ["Our DFT code, r²SCAN+rVV10 single point with Bader charges (12 atoms, 288 k-points): 26 s on 16 vCPUs (AMD EPYC)."]}}